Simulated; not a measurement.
{"formula": "HfPtSn", "space_group": "F-43m", "property": "relaxed structure and ground state", "method": {"name": "r²SCAN", "program": "VASP 6.6.1", "in_general": "The crystal is relaxed with density functional theory in VASP, a plane-wave PAW code, using r²SCAN, a meta-GGA functional, with spin. DFT starts from a learned potential's guess (PET-MAD or PET-OMat) where that lies near the starting structure, and from the starting structure too where the guess goes far. A few collinear magnetic orders are tried wherever a moment survives, and the relaxation keeps the starting symmetry unless such an order lowers it. All this is at 0 K, for perfectly ordered crystals, without zero-point energy, spin–orbit coupling, a Hubbard U or long-range dispersion forces. VASP gives the energies, forces and stresses, and our own optimiser moves the atoms and the cell, with the stress corrected for the finite cutoff.", "caveats": ["In tests, the formation energies of hafnium's oxides and nitrides differed by up to 0.07 eV per atom between programs that used the same functional."]}, "values": {"volume_Å3_per_atom": 21.22, "density_g_per_cm3": 12.84, "formation_energy_eV_per_atom": -1.093, "cohesive_energy_eV_per_atom": 6.19, "band_gap_eV": 1.05, "least_direct_gap_eV": 2.18, "magnetic_order": "none"}, "structure": {"cell": {"a": 6.338}, "sites": [["Hf", "4a", 0, 0, 0], ["Pt", "4c", 0.25, 0.25, 0.25], ["Sn", "4b", 0.5, 0.5, 0.5]], "relaxed_in": "r²SCAN", "starting_structure": "a calculated one from the Open Quantum Materials Database", "before_relaxation": {"space_group": "F-43m", "cell": {"a": 6.37}, "sites": [["Hf", "4a", 0, 0, 0], ["Pt", "4c", 0.25, 0.25, 0.25], ["Sn", "4b", 0.5, 0.5, 0.5]]}}, "notes_on_the_results": {"notes": ["Relaxed HfPtSn: space group F-43m, 3 atoms in the primitive cell, 21.22 Å³ per atom, 12.84 g/cm³", "Neighbours: Hf has 4 Pt at 2.74 Å and 6 Sn at 3.17 Å. Pt has 4 Hf at 2.74 Å and 4 Sn at 2.74 Å. Sn has 4 Pt at 2.74 Å and 6 Hf at 3.17 Å.", "Formation energy: −1.093 eV per atom, from hcp Hf (space group P6_3/mmc), fcc Pt (space group Fm-3m) and grey Sn (space group Fd-3m).", "Cohesive energy: 6.19 eV per atom, from free atoms. The elements' own are Hf 6.43, Pt 5.65, Sn 3.22. These all leave out spin–orbit coupling, which usually lowers a free atom's energy more than a bound one's, and so would probably lower the crystal's cohesive energy.", "Magnetism: no moments survive from a start with parallel spins.", "Band gap (r²SCAN): 1.05 eV, indirect, from Γ to X. The least direct gap is 2.18 eV, at X."]}, "run_times": {"this_calculation": ["The learned potential PET-MAD, first guess at the structure, which DFT may not use (3 atoms): 14 s on 4 vCPUs (AMD EPYC).", "VASP, r²SCAN single point, 2 runs (3 atoms): 37 s (4×4×4 k-mesh, spin-polarised, light settings) and 38 s (7×7×7 k-mesh) on 4 vCPUs (AMD EPYC).", "The learned potential PET-OMat, finite-difference Hessian to precondition DFT's relaxation (3 atoms): 10 s on 4 vCPUs (AMD EPYC).", "VASP, r²SCAN relaxation (3 atoms, 4×4×4 k-mesh, 2 steps): 48 s on 4 vCPUs (AMD EPYC).", "VASP, r²SCAN single point with band energies (3 atoms, 5×5×5 k-mesh, bands at 66 k-points): 74 s on 4 vCPUs (AMD EPYC).", "Together these used 15 vCPU-minutes."]}}